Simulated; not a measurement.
{"material": "amorphous SiO₂/largely crystalline HfO₂ with an oxide layer of 50% Ac and 50% Ge", "family": "dipole layers between amorphous silica and largely crystalline hafnia", "design": {"dopant": "Ge", "codopant": "Ac", "share": 50}, "added_cations_1e14_per_cm2": {"Ac": 3.63, "Ge": 3.63}, "method": "Learned potentials made this structure. NEP89 quenched the two films, and PET-MAD relaxed them, and then, with every mass set to 25 u, melted the middle of the stack at 5000 K, held it at 3200 K for 4.5 ps, cooled it to 1400 K in 9 ps and then to 100 K, and relaxed it. r²SCAN at 500 eV (PAW, Γ point, dipole correction) then relaxed it for up to 12 steps, towards 0.12 eV/Å. Atoms tagged 0 stayed where the potentials put them, and those tagged 2 moved as one body. The undoped stacks' and crystalline oxides' values were calculated beforehand in the DFT code, with the same PAW files. A threshold shift is the vacuum step of a blank, which is the same stack with a layer of HfO₂, less this stack's.", "check_against_measurements": "This method missed its check: for six elements, differences between mean shifts were 0.32 V off, where 0.25 was allowed and predicting no change gives 0.44. That supports a large change's direction, and not its size. The other quantities are unchecked. No measured shift was compared for Ac. No measured shift was compared for Ge.", "limits": "There is no silicon channel, gate metal or fixed charge, and the layer was put at the interface by hand. The potentials have no explicit long-range electrostatics. PET-MAD's energies favour large dipoles more than r²SCAN's do, so it probably exaggerates differences between layers. The slab's free faces can set its gap. The melt's height is fixed by an assumed volume for each oxide, which the added thickness mostly repeats.", "note": "This is one small glass. Its step scatters from glass to glass by 0.6 to 1.2 V, depending on the layer, so only the mean of many is a prediction. A state's shares are as the DFT code divides it among the atoms, and another division would give other shares.", "zero_of_the_shifts": "The blank only adds HfO₂ to HfO₂, which should shift nothing, yet its vacuum step lies 0.26 ± 0.05 V from that of the stack with no layer, for an unknown cause. So the zero of these shifts is unsure by about that much, and those from the blank were mostly more negative than the measured ones.", "threshold_shift_of_all_cells_V": {"mean": -0.442, "standard_error": 0.082, "cells": 124, "mean_from_the_stack_with_no_layer": -0.177}, "r2SCAN": {"vacuum_step_hafnia_less_silica_eV": -1.275, "slab_gap_eV": 4.036, "highest_filled_state_shares": {"O": 0.94, "Si": 0.05, "Hf": 0.0, "Ac": 0.01, "Ge": 0.0}, "lowest_empty_state_shares": {"O": 0.61, "Si": 0.02, "Hf": 0.07, "Ac": 0.13, "Ge": 0.17}, "threshold_shift_V": -0.728, "largest_force_left_eV_per_angstrom": 0.064, "dopants": {"Ac": {"effective_coordination_number": 5.44, "oxygen_bond_angstrom": 2.487, "share_of_its_oxygens_on_Si": 0.3, "share_of_its_oxygens_on_Hf": 0.6}, "Ge": {"effective_coordination_number": 4.16, "oxygen_bond_angstrom": 1.776, "share_of_its_oxygens_on_Si": 0.2, "share_of_its_oxygens_on_Hf": 0.6}}, "Si_O_Si_bridges": 44, "oxygens_on_one_Si": 8, "O_O_bonds": 0}, "structure_from_the_learned_potentials": {"cell_angstrom": [10.5, 10.5, 30.0], "elements": "O O Si O Si Si Si O O O O Si O O O O O O O Si O Si O Si O Si Si O O Si O Si O O O O O Si O O Si O Si Si O O Si O O O O Si Si O O O Si O Si O O O O O O O O Si O Si Si O Hf O O Hf O Hf O O Hf O Hf O O O O O Hf Hf O O Hf O O O O Hf O O Hf O O O O O O O Hf Hf O O O O Hf O Hf O Hf Hf O O Hf Hf Hf O O Hf O O Hf O Hf O O O O Hf O Hf O O O O Ac Ac Ge O O O O O Ge Ge O O O O Ge O O Ac O Ac O O", "tags": "0111000110110110100101010110110110111100010001011111101100011000100111012211111112222121122112112121121111221221212222211222112122222111221121211111111111111111111111", "positions_angstrom": [[1.367, 3.552, 9.199], [2.63, 6.882, 12.75], [6.821, 4.922, 9.694], [2.334, 2.201, 13.537], [2.68, 0.043, 7.404], [1.785, 3.06, 7.702], [7.221, 2.867, 6.087], [5.166, 7.325, 12.844], [9.06, 9.533, 11.184], [1.906, 1.447, 7.635], [6.854, 8.196, 11.003], [3.735, 7.997, 12.416], [5.672, 4.278, 8.791], [8.786, 0.486, 16.176], [8.708, 4.209, 12.571], [3.459, 10.0, 8.75], [3.244, 9.117, 13.519], [0.466, 3.497, 6.777], [2.461, 7.602, 8.729], [1.844, 1.528, 14.889], [6.526, 1.433, 5.686], [1.571, 9.082, 13.775], [8.234, 2.994, 7.44], [7.5, 9.646, 10.787], [9.153, 5.465, 6.71], [6.471, 6.954, 11.899], [7.9, 3.046, 11.791], [6.089, 9.77, 6.92], [6.751, 0.057, 11.91], [6.137, 1.035, 13.088], [8.081, 5.749, 9.028], [0.155, 9.641, 11.039], [3.123, 2.914, 11.156], [5.876, 3.805, 6.3], [0.558, 3.166, 11.714], [0.852, 8.881, 12.324], [6.084, 5.807, 10.848], [1.751, 3.679, 10.75], [10.291, 7.312, 8.023], [7.688, 7.738, 7.498], [4.943, 3.433, 7.611], [8.871, 1.88, 11.242], [8.811, 6.591, 7.83], [9.366, 3.856, 6.557], [3.839, 0.305, 6.256], [3.781, 8.482, 10.899], [5.399, 0.698, 6.652], [4.429, 3.819, 13.335], [9.127, 5.553, 14.762], [6.682, 9.551, 19.295], [1.226, 8.067, 14.973], [1.414, 5.766, 12.609], [9.003, 5.672, 13.148], [5.242, 8.067, 8.71], [7.326, 3.615, 10.441], [1.684, 4.897, 13.897], [3.756, 8.474, 9.281], [8.5, 3.417, 5.168], [6.584, 8.789, 8.087], [4.591, 1.249, 12.643], [5.078, 1.48, 20.352], [1.533, 9.385, 7.107], [3.312, 3.668, 7.4], [7.314, 9.8, 9.136], [6.265, 0.655, 14.676], [0.505, 9.265, 9.5], [5.182, 1.82, 7.843], [10.276, 1.811, 12.019], [6.895, 2.458, 12.888], [3.673, 2.591, 12.665], [1.046, 8.33, 8.286], [0.651, 0.651, 11.336], [8.5, 9.602, 23.298], [5.002, 0.537, 24.825], [8.444, 9.332, 21.19], [1.392, 0.09, 19.338], [4.762, 7.399, 16.47], [5.07, 5.385, 19.642], [2.726, 1.602, 18.826], [5.046, 3.986, 21.21], [10.313, 2.681, 20.743], [10.247, 5.47, 23.016], [1.495, 4.351, 23.302], [3.25, 0.214, 23.013], [3.248, 5.461, 23.007], [0.637, 2.253, 15.745], [10.25, 0.219, 23.005], [8.47, 4.078, 21.162], [3.756, 2.64, 17.364], [6.749, 6.937, 24.398], [1.497, 0.536, 24.826], [8.45, 1.557, 21.045], [6.722, 1.329, 16.621], [1.495, 2.978, 24.776], [1.614, 3.996, 21.028], [3.74, 3.883, 19.106], [4.994, 2.979, 24.78], [8.575, 5.295, 19.361], [3.247, 2.935, 22.82], [5.107, 0.438, 17.657], [6.814, 2.774, 20.654], [8.496, 5.79, 24.832], [5.575, 2.902, 16.642], [7.36, 1.578, 18.614], [3.556, 6.639, 19.058], [10.247, 1.285, 19.201], [10.248, 8.193, 22.819], [6.748, 8.191, 22.815], [6.764, 8.042, 20.737], [10.249, 6.94, 24.404], [4.999, 5.788, 24.821], [10.128, 6.762, 18.863], [10.25, 2.943, 22.818], [7.609, 8.204, 16.594], [3.25, 6.934, 24.395], [3.249, 8.187, 22.811], [10.25, 1.686, 24.4], [6.75, 0.218, 23.008], [6.75, 1.684, 24.403], [3.17, 2.632, 20.71], [10.105, 3.993, 19.25], [8.5, 0.536, 24.826], [1.499, 9.601, 23.297], [3.249, 1.684, 24.404], [10.262, 7.895, 20.626], [8.756, 5.294, 17.348], [8.498, 8.231, 24.772], [3.248, 7.929, 20.66], [4.998, 8.229, 24.769], [8.501, 2.978, 24.774], [4.998, 4.346, 23.301], [6.75, 5.466, 23.01], [8.499, 4.353, 23.303], [6.759, 4.227, 19.253], [1.514, 6.852, 20.715], [8.414, 6.812, 20.756], [1.501, 8.23, 24.77], [5.0, 9.6, 23.297], [5.104, 6.807, 21.055], [8.51, 0.217, 19.586], [1.501, 5.789, 24.827], [6.519, 6.718, 18.739], [6.744, 2.939, 22.823], [9.79, 1.574, 13.561], [3.782, 5.38, 14.832], [9.947, 8.406, 16.777], [6.4, 7.052, 16.94], [1.482, 9.316, 20.984], [5.022, 9.367, 21.145], [1.794, 5.247, 11.114], [6.48, 5.518, 15.916], [3.082, 1.35, 15.912], [9.52, 1.78, 15.275], [8.075, 4.739, 15.897], [8.192, 2.954, 15.699], [7.697, 6.589, 12.869], [1.528, 1.475, 21.022], [2.82, 4.201, 16.675], [5.076, 10.4, 19.49], [1.32, 0.022, 14.51], [1.431, 9.652, 17.526], [3.476, 9.407, 16.465], [3.528, 9.485, 19.19], [1.574, 5.242, 18.738], [10.362, 6.302, 12.557], [9.965, 9.303, 19.146]]}, "structure_after_r2SCAN": {"cell_angstrom": [10.5, 10.5, 30.0], "elements": "O O Si O Si Si Si O O O O Si O O O O O O O Si O Si O Si O Si Si O O Si O Si O O O O O Si O O Si O Si Si O O Si O O O O Si Si O O O Si O Si O O O O O O O O Si O Si Si O Hf O O Hf O Hf O O Hf O Hf O O O O O Hf Hf O O Hf O O O O Hf O O Hf O O O O O O O Hf Hf O O O O Hf O Hf O Hf Hf O O Hf Hf Hf O O Hf O O Hf O Hf O O O O Hf O Hf O O O O Ac Ac Ge O O O O O Ge Ge O O O O Ge O O Ac O Ac O O", "tags": "0111000110110110100101010110110110111100010001011111101100011000100111012211111112222121122112112121121111221221212222211222112122222111221121211111111111111111111111", "positions_angstrom": [[1.367, 3.552, 9.199], [2.876, 6.802, 12.689], [6.878, 4.832, 9.685], [2.511, 2.105, 13.409], [2.68, 0.043, 7.404], [1.785, 3.06, 7.702], [7.221, 2.867, 6.087], [5.396, 7.343, 12.784], [9.157, 9.493, 11.208], [1.906, 1.447, 7.635], [7.054, 8.053, 10.857], [3.937, 7.945, 12.367], [5.672, 4.278, 8.791], [9.087, 0.34, 16.103], [8.778, 4.206, 12.331], [3.459, 10.0, 8.75], [3.434, 9.085, 13.427], [0.466, 3.497, 6.777], [2.461, 7.602, 8.729], [2.112, 1.4, 14.772], [6.526, 1.433, 5.686], [1.763, 8.998, 13.682], [8.234, 2.994, 7.44], [7.613, 9.556, 10.746], [9.153, 5.465, 6.71], [6.692, 6.889, 11.864], [8.014, 2.961, 11.653], [6.089, 9.77, 6.92], [6.849, -0.094, 11.875], [6.298, 0.932, 13.026], [8.081, 5.749, 9.028], [0.248, 9.608, 11.049], [3.211, 2.682, 10.985], [5.876, 3.805, 6.3], [0.701, 3.138, 11.715], [0.996, 8.796, 12.259], [6.247, 5.655, 10.941], [1.89, 3.585, 10.716], [10.291, 7.312, 8.023], [7.688, 7.738, 7.498], [4.943, 3.433, 7.611], [9.045, 1.83, 11.147], [8.811, 6.591, 7.83], [9.366, 3.856, 6.557], [3.839, 0.305, 6.256], [3.87, 8.483, 10.876], [5.399, 0.698, 6.652], [4.613, 3.717, 13.027], [9.425, 5.364, 14.574], [7.136, 9.336, 19.073], [1.498, 7.915, 14.82], [1.658, 5.676, 12.582], [9.218, 5.593, 12.991], [5.242, 8.067, 8.71], [7.388, 3.445, 10.283], [1.905, 4.852, 13.895], [3.756, 8.474, 9.281], [8.5, 3.417, 5.168], [6.584, 8.789, 8.087], [4.749, 1.116, 12.579], [5.508, 1.209, 20.161], [1.533, 9.385, 7.107], [3.312, 3.668, 7.4], [7.314, 9.8, 9.136], [6.48, 0.512, 14.586], [0.505, 9.265, 9.5], [5.182, 1.82, 7.843], [10.422, 1.772, 11.976], [7.062, 2.346, 12.782], [3.829, 2.449, 12.493], [1.046, 8.33, 8.286], [0.797, 0.599, 11.321], [8.983, 9.296, 23.054], [5.485, 0.231, 24.581], [8.909, 9.058, 20.953], [1.832, -0.186, 19.108], [5.105, 7.218, 16.256], [5.529, 5.134, 19.436], [3.137, 1.361, 18.607], [5.526, 3.707, 20.973], [10.783, 2.417, 20.495], [10.73, 5.164, 22.773], [1.978, 4.044, 23.058], [3.733, -0.092, 22.77], [3.731, 5.155, 22.763], [0.941, 2.129, 15.658], [10.733, -0.087, 22.762], [8.957, 3.791, 20.923], [4.155, 2.429, 17.17], [7.233, 6.631, 24.155], [1.981, 0.23, 24.583], [8.923, 1.28, 20.847], [7.093, 1.156, 16.5], [1.978, 2.672, 24.532], [2.067, 3.715, 20.792], [4.189, 3.636, 18.897], [5.478, 2.673, 24.536], [9.06, 5.039, 19.156], [3.73, 2.629, 22.576], [5.517, 0.245, 17.481], [7.282, 2.508, 20.389], [8.98, 5.483, 24.589], [5.973, 2.747, 16.505], [7.758, 1.392, 18.509], [4.022, 6.387, 18.86], [10.693, 1.032, 18.971], [10.731, 7.886, 22.576], [7.232, 7.884, 22.572], [7.221, 7.772, 20.483], [10.732, 6.634, 24.16], [5.482, 5.482, 24.578], [10.596, 6.509, 18.682], [10.733, 2.637, 22.575], [7.933, 8.044, 16.343], [3.733, 6.628, 24.151], [3.732, 7.881, 22.567], [10.733, 1.38, 24.156], [7.234, -0.088, 22.764], [7.233, 1.378, 24.16], [3.618, 2.348, 20.475], [10.555, 3.723, 18.986], [8.983, 0.23, 24.582], [1.982, 9.295, 23.054], [3.732, 1.378, 24.16], [10.729, 7.637, 20.412], [9.153, 5.218, 17.145], [8.981, 7.925, 24.528], [3.709, 7.663, 20.428], [5.481, 7.923, 24.525], [8.984, 2.672, 24.53], [5.481, 4.04, 23.057], [7.233, 5.159, 22.766], [8.982, 4.047, 23.06], [7.237, 4.031, 19.032], [1.98, 6.591, 20.512], [8.863, 6.544, 20.538], [1.984, 7.924, 24.526], [5.483, 9.294, 23.054], [5.577, 6.531, 20.861], [8.97, -0.027, 19.382], [1.984, 5.482, 24.584], [6.896, 6.554, 18.53], [7.227, 2.633, 22.579], [9.93, 1.502, 13.495], [4.15, 5.234, 14.67], [10.302, 8.07, 16.612], [6.745, 6.897, 16.744], [1.948, 9.043, 20.766], [5.49, 9.085, 20.911], [2.106, 5.123, 11.114], [6.815, 5.333, 15.777], [3.409, 1.197, 15.702], [9.831, 1.638, 15.224], [8.407, 4.585, 15.758], [8.518, 2.811, 15.627], [7.952, 6.604, 12.821], [1.985, 1.19, 20.81], [3.222, 3.979, 16.474], [5.513, 10.145, 19.285], [1.487, -0.073, 14.413], [1.852, 9.397, 17.316], [3.885, 9.275, 16.213], [3.967, 9.246, 18.979], [2.036, 5.009, 18.503], [10.6, 6.182, 12.405], [10.424, 9.053, 18.953]]}, "run_times": ["melt and quench of 2 cells with the learned potential PET-MAD, 64 runs (166 atoms): 2,563 to 6,130 s each on 4 vCPUs (AMD EPYC, Intel Xeon).", "r²SCAN relaxation, 128 runs (166 atoms): 280 to 3,673 s each on 16 vCPUs (AMD EPYC, Intel Xeon).", "HSE06 single point, 4 runs (166 atoms): 729 to 1,142 s each on 16 vCPUs (AMD EPYC)."]}